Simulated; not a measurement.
{"formula": "LaNb3O9", "space_group": "C2/m", "property": "orbital make-up of the electronic states", "method": {"name": "r²SCAN, with Löwdin's projections of the states", "program": "our DFT code", "known_error": "In our tests on 61 crystals, our DFT code and VASP agreed within 0.05 eV on a centre and 1 point on a share nine times in ten, but another choice of orbitals often changes a share by 10 to 60% of itself, and typically moves a centre by 0.1 eV, or by 0.3 for an early metal's d and 0.7 for a metal's p."}, "notes": ["Our DFT code projects the states on free atoms' orbitals, made orthogonal by Löwdin's method, and our own script averages over energy, so counts and shares are approximate.", "A shell's centre is the mean energy of the middle 80% of its filled states, over all its element's atoms, and its marks are the means around their 10% and 90% points. Its count includes its share of the bonds, so a formally empty shell has one too.", "What a shell has below the lowest energy that is counted, as in the 2s bands of N, O and F, is left out, so its count can be short.", "Energies are from the valence-band top, and states are counted down to −12 eV. A shell may have gaps between its marks, so its centre is a mean and needn't be a level. Weight in a distant band can pull a mark far out, and the centre too.", "The shares of the highest filled and the lowest empty state are means over any states that are degenerate with them. Those within 0.3 eV can differ, since a flatter band nearby can outweigh that state.", "The rest of the states lies in shells that aren't named, such as most elements' outer s, or in no orbital, as between the atoms. Most metals' empty p shells aren't projected on, so their neighbours' counts and shares take in part of that weight.", "The d shell of La is wide enough to take in part of the neighbours' states, so its weight in the filled states can be too high.", "The f shell of La is empty in the free atom, so its count is mixed in from other states, and its weight in the filled states depends much on the projection.", "The remaining notes are on the crystal's structure and ground state.", "The gap in r²SCAN is typically 20 to 30% too narrow, by our tests."], "caution": "The crystal's structure or ground state is in some doubt; see the notes after the results.", "structure": {"cell": {"a": 16.696, "b": 5.537, "c": 9.747, "beta": 125.32}, "sites": [["La", "4i", 0.1696, 0, 0.0002], ["Nb", "4i", 0.0885, 0, 0.2489], ["Nb", "4i", 0.2413, 0, 0.7294], ["Nb", "4i", 0.4287, 0, 0.2601], ["O", "2a", 0, 0, 0], ["O", "2d", 0, 0.5, 0.5], ["O", "4i", 0.166, 0, 0.4947], ["O", "4i", 0.324, 0, 0.0041], ["O", "8j", 0.0093, 0.2386, 0.7678], ["O", "8j", 0.1641, 0.2432, 0.2298], ["O", "8j", 0.1734, 0.2488, 0.7681]], "relaxed_in": "r²SCAN", "starting_structure": "a calculated one from the Materials Project"}, "values": {"filled_shells": {"La 5d": {"electrons_per_atom": 1.0, "centre_eV": -2.81, "lower_mark_eV": -4.6, "upper_mark_eV": -0.9}, "La 4f": {"electrons_per_atom": 0.2, "centre_eV": -1.66, "lower_mark_eV": -3.8, "upper_mark_eV": -0.4}, "Nb 4d": {"electrons_per_atom": 2.4, "centre_eV": -3.87, "lower_mark_eV": -5.3, "upper_mark_eV": -2.2}, "O 2p": {"electrons_per_atom": 4.8, "centre_eV": -2.38, "lower_mark_eV": -4.7, "upper_mark_eV": -0.6}}, "shares_within_0.3_eV_of_the_valence_band_top_percent": {"O 2p": 96, "La 5d": 1, "La 4f": 1, "Nb 4d": 1, "the rest": 1}, "shares_within_0.3_eV_of_the_conduction_band_bottom_percent": {"Nb 4d": 89, "O 2p": 8, "La 4f": 1, "La 5d": 1, "the rest": 1}, "shares_of_the_highest_filled_state_percent": {"O 2p": 98, "La 4f": 1, "the rest": 1}, "shares_of_the_lowest_empty_state_percent": {"Nb 4d": 93, "O 2p": 5, "La 5d": 1, "the rest": 1}}, "ground_state": {"method": "r²SCAN", "program": "our DFT code", "energy_above_hull_meV_per_atom": 26, "magnetic_order": "none"}, "notes_on_the_results": {"notes": ["The remaining notes are on the crystal's structure and ground state.", "The crystal lies 26 meV per atom above another structure of this formula, one from Alexandria in space group P2_1/m."]}, "run_times": {"this_property": ["Our DFT code, r²SCAN single point with density of states (26 atoms, 5×5×5 k-mesh, 12×12×12 k-mesh for the density of states): 2.5 min on 16 vCPUs (AMD EPYC)."]}}